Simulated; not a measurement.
{"formula": "Ag2Ga2SeS3", "space_group": "C2", "property": "point defect", "of": {"defect": "N on S's site", "site": ["S", "2b", 0, 0.2732, 0.5]}, "method": {"name": "DD-RSH-CAM supercell at one k-point, with the atoms held where r²SCAN left them after a search in PBEsol, and corrected for its size", "program": "VASP 6.6.1, with our DFT code for the band gap and the permittivities, and pydefect 0.10.1 for the correction", "known_error": "Four deep acceptors' levels were 0.4 to 1.2 eV deeper than measured."}, "notes": ["Charges from +1 to −1 were calculated, in a supercell of 48 atoms whose images lie 10.6 Å apart. There, at one mean-value k-point, away from Γ, VASP relaxed nine defect structures with PBEsol, and then, with r²SCAN, the best at each charge that the defect held. A relaxation stops, often at its first step in the second functional, once it is predicted to gain under 4 meV more in the first or 8 meV in the second, and that gain is counted. One that runs out of steps may have up to 50 meV left. The size correction (after Kumagai and Oba) uses a static permittivity of 9.4 to 9.6 by axis. Of two sites it is on the one that is lowest at a charge of −1, by 0.04 eV in PBEsol. Its other charges were started only there, and on another site its levels may differ.", "Only the nearest neighbours are listed, so longer bonds may be left out.", "The remaining notes are on the crystal's structure and ground state.", "r²SCAN puts Cu's and Ag's filled d levels too high, so such a compound's gap is typically 0.6 to 1.1 eV too narrow, and can close."], "caution": "Some of these results are doubtful; see the notes after them.", "values": {"host_band_gap_eV": 2.54, "stable_charges": [0, -1], "transition_levels": [{"charges": "0/-1", "above_valence_band_eV": 0.77, "below_conduction_band_eV": 1.77}]}, "structure": {"cell": {"a": 11.988, "b": 5.763, "c": 5.877, "beta": 118.54}, "sites": [["Ag", "4c", 0.135, 0, 0.871], ["Ga", "4c", 0.126, 0.4825, 0.3803], ["Se", "2a", 0, 0.7101, 0], ["S", "2b", 0, 0.2732, 0.5], ["S", "4c", 0.249, 0.2322, 0.2919]], "relaxed_in": "r²SCAN", "starting_structure": "a calculated one from the Materials Project"}, "ground_state": {"method": "r²SCAN", "program": "our DFT code", "energy_above_hull_meV_per_atom": 3, "magnetic_order": "none"}, "notes_on_the_results": {"notes": ["VASP then ran DD-RSH-CAM on three of the defect's structures and on the perfect cell, with the atoms held. Those are the states that were stable in r²SCAN or might become so, and the hybrid hasn't tested any other charge. The valence-band top is the perfect cell's highest level, moved by r²SCAN's step from its k-point to the true top, and the gap of 2.5 eV is DD-RSH-CAM's by our DFT code. DD-RSH-CAM's share of exact exchange falls from 100% at short range to 15% at long range, which is the inverse of the crystal's electronic permittivity, and is half way between at 0.4 Å.", "As the Fermi level rises through the gap, the defect's charge goes from 0 to −1. (0/−1) lies 0.77 eV above the valence-band top and 1.77 eV below the conduction-band bottom. No positive state was found to be stable in the gap (though the crossing (+1/0) lies only 0.01 eV inside the valence band).", "Counting from the valence-band top, the study from r²SCAN's energies, in HSE06's gap of 2.0 eV, has (0/−1) at 0.63 eV. That puts (0/−1) 1.40 eV below HSE06's conduction-band bottom. Not all of that study's levels are settled.", "At a charge of −1, it has 2 Ga at 1.87 Å and 2 Ag at 2.24 Å, where S had 2 Ga at 2.29 Å and 2 Ag at 2.55 Å. At a charge of 0, with one unpaired electron and 56% of the atoms' spin on one N, it has 2 Ga at 1.90 Å and 2 Ag at 2.23 Å, where S had 2 Ga at 2.29 Å and 2 Ag at 2.55 Å.", "At a charge of 0, DD-RSH-CAM leaves a force of 0.7 eV/Å, net of any in the perfect cell, on an atom, so that state might gain up to some tenths of an eV by relaxing."]}, "run_times": {"this_property": ["Our DFT code, r²SCAN DFPT permittivity and Born charges with their ground state (8 atoms, 128 k-points, 726-point k-mesh for the density and further k-points of its own for the field's response): 1.9 min on 16 vCPUs (AMD EPYC).", "Our DFT code, RPA@r²SCAN dielectric matrix at one q-point with its ground state (8 atoms, 4 k-points, 744 empty bands, 150 eV screening cutoff): 15 s on 16 vCPUs (AMD EPYC).", "Our DFT code, DD-RSH-CAM single point (8 atoms, 100 k-points): 98 s on 16 vCPUs (AMD EPYC).", "Our DFT code, DD-RSH-CAM's screened stand-in single point with band energies (8 atoms, 100 k-points, bands at 3 k-points): 1.9 min on 16 vCPUs (AMD EPYC).", "Our DFT code, r²SCAN single point (8 atoms, 60 k-points): 12 s on 4 vCPUs (AMD EPYC).", "Our DFT code, HSE06 single point with band energies (8 atoms, 100 k-points, bands at 3 k-points): 99 s on 16 vCPUs (AMD EPYC).", "Our DFT code, r²SCAN single point with band energies (8 atoms, 5×5×5 k-mesh, bands at 4 k-points): 16 s on 4 vCPUs (AMD EPYC).", "Our DFT code, r²SCAN DFPT Γ-point phonons, permittivity and Born charges with their ground state (8 atoms, 128 k-points, 726-point k-mesh for the density and further k-points of its own for the field's response): 2.3 min on 16 vCPUs (AMD EPYC).", "pydefect, finite-size charge corrections, 14 runs: 2 to 4 s each on 4 vCPUs (AMD EPYC), summing to 41 s.", "Its runs, timed or not, include those on the perfect crystal, and the semilocal search for the defect's structures."]}}